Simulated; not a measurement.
{"material": "amorphous Ta₀.₈La₀.₂O₂.₃ on GaN", "family": "amorphous insulators on GaN and silicon carbide", "design": {"channel": "GaN", "host": "Ta", "guest": "La", "share": 0.2, "nitrogen": 0}, "what": "one periodic stack of amorphous Ta₀.₈La₀.₂O₂.₃ and GaN(0001), with two interfaces", "formula": "Ga120La6Ta24H18N120O78", "method": "Quenched from the melt with the learned potential PET-MAD, and partly relaxed in r²SCAN with the channel's inner planes held. The barriers use this stack's line-up, HSE06 edges for the channel, and dielectric-dependent PBE0 edges for the vibrating glass. The channel is two mirrored halves, whose backs are capped with hydrogen and face each other across a gap.", "check_against_measurements": {"summary": "Barriers for holes were compared with 18 photoemission values from three groups, mostly of simple oxides on GaN. A change of insulator within one group's values was 0.63 eV off, against 1.03 eV for predicting no change, but among the metal oxides alone it was hardly better than predicting no change. Barriers for electrons failed the same check (1.6 eV off, no better than no change), and oxynitrides, the interface's own dipole and the other properties are unchecked.", "properties": {"barrier for holes": {"bar": "missed, with an error in a change of 0.63 eV, where 0.5 was allowed and predicting no change gives 1.03", "least_change_taken_as_resolved": "0.65 eV"}}, "failed": {"barrier for electrons": "an error in a change of 1.63 eV, against a bar of 0.50 and 1.60 for predicting no change"}}, "known_limit": "Against 12 measured cases on GaN and SiC, ten of this method's conduction edges were within about 0.8 eV, as often high as low. MgO's was about 3 eV too low, and that of an oxide of Al and Ti 1.5 eV too high. So a change in the barrier for electrons between insulators was no better than predicting none.", "caveats": ["By our own rule, a cell is partly crystallised if its cations' strongest Bragg peak is over half a perfect crystal's. Glassy ones have 0.15 to 0.4 of it, and some lie between.", "The hybrid's gaps of these glasses can miss those of real films by about 2 eV either way. Silica's is 9.9 eV against a measured 8.9 (Afanas'ev and Stesmans, 2000), and MgO's barriers on GaN are 2.3 eV for holes and 0.1 for electrons, against a measured 1.2 and 2.8 (Supardan and colleagues, 2019)."], "against_photoemission": "This very pair wasn't compared. In the check's Ta₂O₅ on GaN, the insulator's conduction edge over the channel's valence edge is 0.78 eV above one group's measured value, and the barrier for holes is 0.44 eV above one group's measured value. This design may miss by another amount.", "quench_ps": 13.8, "partly_crystallised": false, "strongest_bragg_peak_of_the_cations": 0.251, "barriers_ev": {"electrons": 1.977, "holes": 0.559}, "r2scan_gap_at_one_k_point_ev": 2.01, "largest_force_left_ev_angstrom": 0.25, "structure_from_learned_potential": {"lattice_angstrom": [[9.567, 5.524, 0.0], [-9.567, 5.524, 0.0], [0.0, 0.0, 45.998]], "sites_fractional": [["Ga", 0.999, 0.4987, 0.6109], ["Ga", 0.1711, 0.8327, 0.612], ["Ga", 0.9994, 0.9996, 0.6026], ["Ga", 0.1653, 0.3339, 0.6061], ["Ga", 0.3313, 0.6634, 0.6087], ["Ga", 0.3389, 0.1754, 0.6111], ["Ga", 0.5025, 0.504, 0.6091], ["Ga", 0.6677, 0.833, 0.6085], ["Ga", 0.4994, 0.9998, 0.6102], ["Ga", 0.6686, 0.3337, 0.607], ["Ga", 0.8336, 0.6643, 0.608], ["Ga", 0.8342, 0.1673, 0.6123], ["N", 0.1643, 0.6649, 0.5957], ["N", 0.3334, 0.0053, 0.5972], ["N", 0.1682, 0.166, 0.5958], ["N", 0.3353, 0.4997, 0.5948], ["N", 0.5, 0.8318, 0.596], ["N", 0.5025, 0.3373, 0.5953], ["N", 0.6694, 0.6675, 0.5946], ["N", 0.8339, 0.0024, 0.5955], ["N", 0.6675, 0.1632, 0.5964], ["N", 0.8377, 0.5018, 0.5949], ["N", 0.0033, 0.8335, 0.5969], ["N", 0.9951, 0.3317, 0.5955], ["Ga", 0.1657, 0.6659, 0.5537], ["Ga", 0.3333, 0.0008, 0.5543], ["Ga", 0.1689, 0.1679, 0.5525], ["Ga", 0.3346, 0.5011, 0.5528], ["Ga", 0.4996, 0.8331, 0.5535], ["Ga", 0.5002, 0.334, 0.5531], ["Ga", 0.6666, 0.6663, 0.5528], ["Ga", 0.8318, 0.0009, 0.5527], ["Ga", 0.6669, 0.1654, 0.5538], ["Ga", 0.8347, 0.5001, 0.5529], ["Ga", 0.001, 0.8316, 0.553], ["Ga", 0.9979, 0.3332, 0.5534], ["N", 0.0, 0.5, 0.5396], ["N", 0.1667, 0.8333, 0.5396], ["N", 0.0, 0.0, 0.5396], ["N", 0.1667, 0.3333, 0.5396], ["N", 0.3333, 0.6667, 0.5396], ["N", 0.3333, 0.1667, 0.5396], ["N", 0.5, 0.5, 0.5396], ["N", 0.6667, 0.8333, 0.5396], ["N", 0.5, 0.0, 0.5396], ["N", 0.6667, 0.3333, 0.5396], ["N", 0.8333, 0.6667, 0.5396], ["N", 0.8333, 0.1667, 0.5396], ["Ga", 0.0, 0.5, 0.497], ["Ga", 0.1667, 0.8333, 0.497], ["Ga", 0.0, 0.0, 0.497], ["Ga", 0.1667, 0.3333, 0.497], ["Ga", 0.3333, 0.6667, 0.497], ["Ga", 0.3333, 0.1667, 0.497], ["Ga", 0.5, 0.5, 0.497], ["Ga", 0.6667, 0.8333, 0.497], ["Ga", 0.5, 0.0, 0.497], ["Ga", 0.6667, 0.3333, 0.497], ["Ga", 0.8333, 0.6667, 0.497], ["Ga", 0.8333, 0.1667, 0.497], ["N", 0.1667, 0.6667, 0.4831], ["N", 0.3333, 1.0, 0.4831], ["N", 0.1667, 0.1667, 0.4831], ["N", 0.3333, 0.5, 0.4831], ["N", 0.5, 0.8333, 0.4831], ["N", 0.5, 0.3333, 0.4831], ["N", 0.6667, 0.6667, 0.4831], ["N", 0.8333, 1.0, 0.4831], ["N", 0.6667, 0.1667, 0.4831], ["N", 0.8333, 0.5, 0.4831], ["N", 0.0, 0.8333, 0.4831], ["N", 1.0, 0.3333, 0.4831], ["Ga", 0.1667, 0.6667, 0.4406], ["Ga", 0.3333, 1.0, 0.4406], ["Ga", 0.1667, 0.1667, 0.4406], ["Ga", 0.3333, 0.5, 0.4406], ["Ga", 0.5, 0.8333, 0.4406], ["Ga", 0.5, 0.3333, 0.4406], ["Ga", 0.6667, 0.6667, 0.4406], ["Ga", 0.8333, 1.0, 0.4406], ["Ga", 0.6667, 0.1667, 0.4406], ["Ga", 0.8333, 0.5, 0.4406], ["Ga", 0.0, 0.8333, 0.4406], ["Ga", 1.0, 0.3333, 0.4406], ["N", 0.0, 0.5, 0.4267], ["N", 0.1667, 0.8333, 0.4267], ["N", 0.0, 0.0, 0.4267], ["N", 0.1667, 0.3333, 0.4267], ["N", 0.3333, 0.6667, 0.4267], ["N", 0.3333, 0.1667, 0.4267], ["N", 0.5, 0.5, 0.4267], ["N", 0.6667, 0.8333, 0.4267], ["N", 0.5, 0.0, 0.4267], ["N", 0.6667, 0.3333, 0.4267], ["N", 0.8333, 0.6667, 0.4267], ["N", 0.8333, 0.1667, 0.4267], ["Ga", 0.0, 0.5, 0.3841], ["Ga", 0.1667, 0.8333, 0.3841], ["Ga", 0.0, 0.0, 0.3841], ["Ga", 0.1667, 0.3333, 0.3841], ["Ga", 0.3333, 0.6667, 0.3841], ["Ga", 0.3333, 0.1667, 0.3841], ["Ga", 0.5, 0.5, 0.3841], ["Ga", 0.6667, 0.8333, 0.3841], ["Ga", 0.5, 0.0, 0.3841], ["Ga", 0.6667, 0.3333, 0.3841], ["Ga", 0.8333, 0.6667, 0.3841], ["Ga", 0.8333, 0.1667, 0.3841], ["N", 0.1667, 0.6667, 0.3702], ["N", 0.3333, 1.0, 0.3702], ["N", 0.1667, 0.1667, 0.3702], ["N", 0.3333, 0.5, 0.3702], ["N", 0.5, 0.8333, 0.3702], ["N", 0.5, 0.3333, 0.3702], ["N", 0.6667, 0.6667, 0.3702], ["N", 0.8333, 1.0, 0.3702], ["N", 0.6667, 0.1667, 0.3702], ["N", 0.8333, 0.5, 0.3702], ["N", 0.0, 0.8333, 0.3702], ["N", 1.0, 0.3333, 0.3702], ["H", 0.3333, 1.0, 0.348], ["H", 0.1667, 0.1667, 0.348], ["H", 0.3333, 0.5, 0.348], ["H", 0.5, 0.8333, 0.348], ["H", 0.6667, 0.6667, 0.348], ["H", 0.6667, 0.1667, 0.348], ["H", 0.8333, 0.5, 0.348], ["H", 0.0, 0.8333, 0.348], ["H", 1.0, 0.3333, 0.348], ["Ga", 0.9954, 0.4975, 0.0013], ["Ga", 0.1582, 0.8306, 0.0028], ["Ga", 0.9999, 0.0038, 0.0003], ["Ga", 0.1623, 0.3385, 0.9992], ["Ga", 0.3321, 0.6657, 0.0013], ["Ga", 0.3316, 0.1624, 0.9994], ["Ga", 0.4952, 0.4961, 0.9988], ["Ga", 0.666, 0.8365, 0.0001], ["Ga", 0.4939, 0.9959, 0.0016], ["Ga", 0.6669, 0.335, 0.998], ["Ga", 0.8269, 0.6654, 0.9986], ["Ga", 0.8269, 0.1657, 0.0045], ["N", 0.1629, 0.6648, 0.0145], ["N", 0.328, 0.9976, 0.0153], ["N", 0.1682, 0.171, 0.0127], ["N", 0.3327, 0.499, 0.0142], ["N", 0.4984, 0.8322, 0.0143], ["N", 0.4985, 0.3303, 0.0127], ["N", 0.6606, 0.6657, 0.0129], ["N", 0.833, 0.0005, 0.0153], ["N", 0.6579, 0.1662, 0.0145], ["N", 0.8305, 0.5016, 0.0137], ["N", 0.9903, 0.8324, 0.0139], ["N", 0.9961, 0.3325, 0.0154], ["Ga", 0.1664, 0.6662, 0.0568], ["Ga", 0.333, 0.0004, 0.057], ["Ga", 0.1674, 0.1677, 0.0558], ["Ga", 0.3338, 0.4995, 0.0563], ["Ga", 0.5002, 0.8331, 0.0567], ["Ga", 0.5001, 0.3328, 0.0556], ["Ga", 0.6657, 0.6663, 0.0557], ["Ga", 0.8335, 0.9994, 0.0571], ["Ga", 0.6648, 0.1672, 0.0568], ["Ga", 0.8327, 0.5002, 0.0561], ["Ga", 0.9977, 0.8329, 0.0565], ["Ga", 0.0007, 0.3338, 0.0572], ["N", 0.0, 0.5, 0.0704], ["N", 0.1667, 0.8333, 0.0704], ["N", 0.0, 0.0, 0.0704], ["N", 0.1667, 0.3333, 0.0704], ["N", 0.3333, 0.6667, 0.0704], ["N", 0.3333, 0.1667, 0.0704], ["N", 0.5, 0.5, 0.0704], ["N", 0.6667, 0.8333, 0.0704], ["N", 0.5, 0.0, 0.0704], ["N", 0.6667, 0.3333, 0.0704], ["N", 0.8333, 0.6667, 0.0704], ["N", 0.8333, 0.1667, 0.0704], ["Ga", 0.0, 0.5, 0.1129], ["Ga", 0.1667, 0.8333, 0.1129], ["Ga", 0.0, 0.0, 0.1129], ["Ga", 0.1667, 0.3333, 0.1129], ["Ga", 0.3333, 0.6667, 0.1129], ["Ga", 0.3333, 0.1667, 0.1129], ["Ga", 0.5, 0.5, 0.1129], ["Ga", 0.6667, 0.8333, 0.1129], ["Ga", 0.5, 0.0, 0.1129], ["Ga", 0.6667, 0.3333, 0.1129], ["Ga", 0.8333, 0.6667, 0.1129], ["Ga", 0.8333, 0.1667, 0.1129], ["N", 0.1667, 0.6667, 0.1268], ["N", 0.3333, 1.0, 0.1268], ["N", 0.1667, 0.1667, 0.1268], ["N", 0.3333, 0.5, 0.1268], ["N", 0.5, 0.8333, 0.1268], ["N", 0.5, 0.3333, 0.1268], ["N", 0.6667, 0.6667, 0.1268], ["N", 0.8333, 1.0, 0.1268], ["N", 0.6667, 0.1667, 0.1268], ["N", 0.8333, 0.5, 0.1268], ["N", 0.0, 0.8333, 0.1268], ["N", 1.0, 0.3333, 0.1268], ["Ga", 0.1667, 0.6667, 0.1694], ["Ga", 0.3333, 1.0, 0.1694], ["Ga", 0.1667, 0.1667, 0.1694], ["Ga", 0.3333, 0.5, 0.1694], ["Ga", 0.5, 0.8333, 0.1694], ["Ga", 0.5, 0.3333, 0.1694], ["Ga", 0.6667, 0.6667, 0.1694], ["Ga", 0.8333, 1.0, 0.1694], ["Ga", 0.6667, 0.1667, 0.1694], ["Ga", 0.8333, 0.5, 0.1694], ["Ga", 0.0, 0.8333, 0.1694], ["Ga", 1.0, 0.3333, 0.1694], ["N", 0.0, 0.5, 0.1833], ["N", 0.1667, 0.8333, 0.1833], ["N", 0.0, 0.0, 0.1833], ["N", 0.1667, 0.3333, 0.1833], ["N", 0.3333, 0.6667, 0.1833], ["N", 0.3333, 0.1667, 0.1833], ["N", 0.5, 0.5, 0.1833], ["N", 0.6667, 0.8333, 0.1833], ["N", 0.5, 0.0, 0.1833], ["N", 0.6667, 0.3333, 0.1833], ["N", 0.8333, 0.6667, 0.1833], ["N", 0.8333, 0.1667, 0.1833], ["Ga", 0.0, 0.5, 0.2258], ["Ga", 0.1667, 0.8333, 0.2258], ["Ga", 0.0, 0.0, 0.2258], ["Ga", 0.1667, 0.3333, 0.2258], ["Ga", 0.3333, 0.6667, 0.2258], ["Ga", 0.3333, 0.1667, 0.2258], ["Ga", 0.5, 0.5, 0.2258], ["Ga", 0.6667, 0.8333, 0.2258], ["Ga", 0.5, 0.0, 0.2258], ["Ga", 0.6667, 0.3333, 0.2258], ["Ga", 0.8333, 0.6667, 0.2258], ["Ga", 0.8333, 0.1667, 0.2258], ["N", 0.1667, 0.6667, 0.2398], ["N", 0.3333, 1.0, 0.2398], ["N", 0.1667, 0.1667, 0.2398], ["N", 0.3333, 0.5, 0.2398], ["N", 0.5, 0.8333, 0.2398], ["N", 0.5, 0.3333, 0.2398], ["N", 0.6667, 0.6667, 0.2398], ["N", 0.8333, 1.0, 0.2398], ["N", 0.6667, 0.1667, 0.2398], ["N", 0.8333, 0.5, 0.2398], ["N", 0.0, 0.8333, 0.2398], ["N", 1.0, 0.3333, 0.2398], ["H", 0.3333, 1.0, 0.2619], ["H", 0.1667, 0.1667, 0.2619], ["H", 0.3333, 0.5, 0.2619], ["H", 0.5, 0.8333, 0.2619], ["H", 0.6667, 0.6667, 0.2619], ["H", 0.6667, 0.1667, 0.2619], ["H", 0.8333, 0.5, 0.2619], ["H", 0.0, 0.8333, 0.2619], ["H", 1.0, 0.3333, 0.2619], ["O", 0.7233, 0.8975, 0.7511], ["O", 0.1656, 0.0723, 0.9038], ["Ta", 0.1017, 0.7382, 0.717], ["O", 0.1578, 0.9367, 0.8504], ["Ta", 0.2971, 0.0312, 0.8173], ["O", 0.9918, 0.1106, 0.8615], ["O", 0.6998, 0.9562, 0.8538], ["O", 0.153, 0.3471, 0.6448], ["O", 0.6525, 0.3096, 0.8599], ["O", 0.754, 0.4059, 0.7784], ["O", 0.6943, 0.8846, 0.9614], ["Ta", 0.5553, 0.8649, 0.7311], ["O", 0.9448, 0.4509, 0.9091], ["O", 0.6824, 0.0406, 0.7072], ["Ta", 0.1624, 0.1065, 0.865], ["O", 0.6355, 0.4773, 0.6878], ["O", 0.7629, 0.7714, 0.704], ["O", 0.19, 0.6338, 0.6973], ["O", 0.7037, 0.8252, 0.6471], ["Ta", 0.8641, 0.4784, 0.8725], ["O", 0.2065, 0.7382, 0.9216], ["O", 0.3164, 0.451, 0.6919], ["Ta", 0.6248, 0.6297, 0.8209], ["O", 0.6704, 0.2092, 0.9092], ["O", 0.2935, 0.8931, 0.7064], ["O", 0.3926, 0.2488, 0.7098], ["Ta", 0.697, 0.6824, 0.6693], ["O", 0.4981, 0.3407, 0.9108], ["O", 0.0681, 0.8932, 0.722], ["Ta", 0.1515, 0.4071, 0.8607], ["O", 0.4781, 0.9684, 0.6491], ["La", 0.9478, 0.6518, 0.7921], ["Ta", 0.3042, 0.959, 0.9423], ["Ta", 0.889, 0.8952, 0.7382], ["O", 0.3774, 0.1677, 0.858], ["O", 0.315, 0.6481, 0.9617], ["Ta", 0.0965, 0.2146, 0.7884], ["O", 0.7976, 0.3123, 0.698], ["Ta", 0.8466, 0.0278, 0.9411], ["O", 0.8439, 0.1464, 0.6518], ["Ta", 0.8217, 0.3024, 0.9347], ["O", 0.4818, 0.7965, 0.6925], ["Ta", 0.1559, 0.4711, 0.6719], ["O", 0.0167, 0.6441, 0.8651], ["O", 0.0003, 0.0401, 0.9601], ["La", 0.5595, 0.931, 0.8019], ["O", 0.9425, 0.3331, 0.8596], ["O", 0.0405, 0.3441, 0.7006], ["O", 0.3231, 0.1293, 0.9584], ["O", 0.692, 0.3456, 0.6456], ["Ta", 0.6281, 0.7996, 0.8871], ["La", 0.2632, 0.294, 0.9288], ["O", 0.8278, 0.6525, 0.6488], ["O", 0.432, 0.6857, 0.7457], ["Ta", 0.8553, 0.1583, 0.6924], ["O", 0.3818, 0.921, 0.8298], ["O", 0.7028, 0.3554, 0.9578], ["O", 0.5696, 0.4411, 0.814], ["O", 0.7599, 0.5296, 0.8982], ["O", 0.8629, 0.7389, 0.7577], ["O", 0.8957, 0.0933, 0.8071], ["Ta", 0.8028, 0.4505, 0.6767], ["O", 0.9095, 0.1974, 0.9184], ["O", 0.4493, 0.9654, 0.962], ["O", 0.4794, 0.8165, 0.8935], ["O", 0.2011, 0.9242, 0.7857], ["O", 0.4918, 0.4621, 0.9589], ["Ta", 0.6611, 0.3253, 0.8111], ["O", 0.3016, 0.6472, 0.6485], ["O", 0.9924, 0.4783, 0.9609], ["O", 0.8348, 0.4787, 0.8297], ["O", 0.7152, 0.1762, 0.8205], ["La", 0.2674, 0.088, 0.7451], ["O", 0.8008, 0.9238, 0.9062], ["O", 0.0438, 0.3289, 0.7701], ["O", 0.2579, 0.2914, 0.764], ["La", 0.2612, 0.7917, 0.8718], ["O", 0.5177, 0.5408, 0.6493], ["Ta", 0.6519, 0.5324, 0.9323], ["O", 0.1005, 0.6598, 0.7518], ["O", 0.0272, 0.0435, 0.7627], ["O", 0.6055, 0.6557, 0.9151], ["O", 0.4702, 0.1659, 0.7986], ["O", 0.1936, 0.1377, 0.8175], ["Ta", 0.4259, 0.3683, 0.6799], ["O", 0.1432, 0.8438, 0.9634], ["O", 0.1413, 0.3406, 0.823], ["O", 0.1994, 0.4742, 0.9056], ["Ta", 0.5121, 0.211, 0.8881], ["O", 0.9328, 0.6162, 0.6986], ["O", 0.5846, 0.6582, 0.8589], ["Ta", 0.8466, 0.133, 0.8421], ["O", 0.9329, 0.055, 0.7069], ["O", 0.1612, 0.3695, 0.9602], ["La", 0.2287, 0.4847, 0.7427], ["O", 0.3863, 0.0196, 0.9034], ["O", 0.4986, 0.9592, 0.7556], ["Ta", 0.3456, 0.8253, 0.6725], ["O", 0.8029, 0.1614, 0.9647], ["O", 0.1894, 0.8199, 0.6507], ["O", 0.2513, 0.3128, 0.8738], ["O", 0.7886, 0.6435, 0.9588], ["O", 0.8121, 0.7278, 0.8167], ["O", 0.546, 0.7148, 0.8007], ["Ta", 0.1636, 0.5607, 0.9372], ["O", 0.3559, 0.2441, 0.6489], ["O", 0.2495, 0.5886, 0.8511], ["O", 0.9874, 0.4796, 0.6524]]}, "structure_after_r2scan": {"lattice_angstrom": [[9.567, 5.524, 0.0], [-9.567, 5.524, 0.0], [0.0, 0.0, 45.998]], "sites_fractional": [["Ga", 0.9978, 0.4974, 0.611], ["Ga", 0.1704, 0.832, 0.6122], ["Ga", 0.9989, 0.9993, 0.6036], ["Ga", 0.164, 0.3339, 0.6066], ["Ga", 0.3301, 0.6628, 0.609], ["Ga", 0.338, 0.1733, 0.6114], ["Ga", 0.5018, 0.5037, 0.6086], ["Ga", 0.6668, 0.8315, 0.609], ["Ga", 0.4992, 0.9991, 0.6107], ["Ga", 0.6664, 0.3325, 0.6077], ["Ga", 0.833, 0.6639, 0.6087], ["Ga", 0.8339, 0.1654, 0.6123], ["N", 0.1628, 0.6637, 0.5958], ["N", 0.3334, 0.0043, 0.5971], ["N", 0.1676, 0.166, 0.5961], ["N", 0.3343, 0.4994, 0.5948], ["N", 0.4995, 0.8312, 0.5962], ["N", 0.5007, 0.3361, 0.5953], ["N", 0.6693, 0.6668, 0.5945], ["N", 0.833, 0.0004, 0.5956], ["N", 0.6673, 0.1632, 0.5966], ["N", 0.8357, 0.5005, 0.5953], ["N", 0.0025, 0.833, 0.597], ["N", 0.9939, 0.3309, 0.5954], ["Ga", 0.1655, 0.6657, 0.5538], ["Ga", 0.3334, 0.0007, 0.5545], ["Ga", 0.1687, 0.1678, 0.5529], ["Ga", 0.3343, 0.501, 0.5529], ["Ga", 0.4996, 0.8331, 0.5538], ["Ga", 0.5, 0.3339, 0.5533], ["Ga", 0.6668, 0.6664, 0.5529], ["Ga", 0.8318, 0.0007, 0.5529], ["Ga", 0.6668, 0.1655, 0.5541], ["Ga", 0.8344, 0.5, 0.5533], ["Ga", 0.0009, 0.8317, 0.5533], ["Ga", 0.9978, 0.3333, 0.5535], ["N", 0.0, 0.5, 0.5396], ["N", 0.1667, 0.8333, 0.5396], ["N", 0.0, 0.0, 0.5396], ["N", 0.1667, 0.3333, 0.5396], ["N", 0.3333, 0.6667, 0.5396], ["N", 0.3333, 0.1667, 0.5396], ["N", 0.5, 0.5, 0.5396], ["N", 0.6667, 0.8333, 0.5396], ["N", 0.5, 0.0, 0.5396], ["N", 0.6667, 0.3333, 0.5396], ["N", 0.8333, 0.6667, 0.5396], ["N", 0.8333, 0.1667, 0.5396], ["Ga", 0.0, 0.5, 0.497], ["Ga", 0.1667, 0.8333, 0.497], ["Ga", 0.0, 0.0, 0.497], ["Ga", 0.1667, 0.3333, 0.497], ["Ga", 0.3333, 0.6667, 0.497], ["Ga", 0.3333, 0.1667, 0.497], ["Ga", 0.5, 0.5, 0.497], ["Ga", 0.6667, 0.8333, 0.497], ["Ga", 0.5, 0.0, 0.497], ["Ga", 0.6667, 0.3333, 0.497], ["Ga", 0.8333, 0.6667, 0.497], ["Ga", 0.8333, 0.1667, 0.497], ["N", 0.1667, 0.6667, 0.4831], ["N", 0.3333, 1.0, 0.4831], ["N", 0.1667, 0.1667, 0.4831], ["N", 0.3333, 0.5, 0.4831], ["N", 0.5, 0.8333, 0.4831], ["N", 0.5, 0.3333, 0.4831], ["N", 0.6667, 0.6667, 0.4831], ["N", 0.8333, 1.0, 0.4831], ["N", 0.6667, 0.1667, 0.4831], ["N", 0.8333, 0.5, 0.4831], ["N", 0.0, 0.8333, 0.4831], ["N", 1.0, 0.3333, 0.4831], ["Ga", 0.1667, 0.6667, 0.4406], ["Ga", 0.3333, 1.0, 0.4406], ["Ga", 0.1667, 0.1667, 0.4406], ["Ga", 0.3333, 0.5, 0.4406], ["Ga", 0.5, 0.8333, 0.4406], ["Ga", 0.5, 0.3333, 0.4406], ["Ga", 0.6667, 0.6667, 0.4406], ["Ga", 0.8333, 1.0, 0.4406], ["Ga", 0.6667, 0.1667, 0.4406], ["Ga", 0.8333, 0.5, 0.4406], ["Ga", 0.0, 0.8333, 0.4406], ["Ga", 1.0, 0.3333, 0.4406], ["N", 0.0, 0.5, 0.4267], ["N", 0.1667, 0.8333, 0.4267], ["N", 0.0, 0.0, 0.4267], ["N", 0.1667, 0.3333, 0.4267], ["N", 0.3333, 0.6667, 0.4267], ["N", 0.3333, 0.1667, 0.4267], ["N", 0.5, 0.5, 0.4267], ["N", 0.6667, 0.8333, 0.4267], ["N", 0.5, 0.0, 0.4267], ["N", 0.6667, 0.3333, 0.4267], ["N", 0.8333, 0.6667, 0.4267], ["N", 0.8333, 0.1667, 0.4267], ["Ga", 0.0, 0.5, 0.3841], ["Ga", 0.1667, 0.8333, 0.3841], ["Ga", 0.0, 0.0, 0.3841], ["Ga", 0.1667, 0.3333, 0.3841], ["Ga", 0.3333, 0.6667, 0.3841], ["Ga", 0.3333, 0.1667, 0.3841], ["Ga", 0.5, 0.5, 0.3841], ["Ga", 0.6667, 0.8333, 0.3841], ["Ga", 0.5, 0.0, 0.3841], ["Ga", 0.6667, 0.3333, 0.3841], ["Ga", 0.8333, 0.6667, 0.3841], ["Ga", 0.8333, 0.1667, 0.3841], ["N", 0.1667, 0.6667, 0.3702], ["N", 0.3333, 1.0, 0.3702], ["N", 0.1667, 0.1667, 0.3702], ["N", 0.3333, 0.5, 0.3702], ["N", 0.5, 0.8333, 0.3702], ["N", 0.5, 0.3333, 0.3702], ["N", 0.6667, 0.6667, 0.3702], ["N", 0.8333, 1.0, 0.3702], ["N", 0.6667, 0.1667, 0.3702], ["N", 0.8333, 0.5, 0.3702], ["N", 0.0, 0.8333, 0.3702], ["N", 1.0, 0.3333, 0.3702], ["H", 0.3333, 1.0, 0.348], ["H", 0.1667, 0.1667, 0.348], ["H", 0.3333, 0.5, 0.348], ["H", 0.5, 0.8333, 0.348], ["H", 0.6667, 0.6667, 0.348], ["H", 0.6667, 0.1667, 0.348], ["H", 0.8333, 0.5, 0.348], ["H", 0.0, 0.8333, 0.348], ["H", 1.0, 0.3333, 0.348], ["Ga", 0.9997, 0.5005, 0.0023], ["Ga", 0.1627, 0.8338, 0.0015], ["Ga", 0.0028, 0.005, 0.0011], ["Ga", 0.1656, 0.3395, 0.999], ["Ga", 0.3343, 0.6673, 0.0013], ["Ga", 0.3342, 0.1647, 0.9999], ["Ga", 0.4996, 0.498, 0.9985], ["Ga", 0.6679, 0.8382, 0.0002], ["Ga", 0.4943, 0.9982, 0.9997], ["Ga", 0.6704, 0.3361, 0.9981], ["Ga", 0.8306, 0.6668, 0.9991], ["Ga", 0.829, 0.1664, 0.0052], ["N", 0.1664, 0.6685, 0.0146], ["N", 0.3301, 0.9992, 0.0151], ["N", 0.1706, 0.1727, 0.0133], ["N", 0.3363, 0.5009, 0.014], ["N", 0.5001, 0.8357, 0.0138], ["N", 0.5022, 0.3324, 0.0129], ["N", 0.6637, 0.6676, 0.013], ["N", 0.8354, 0.0016, 0.0157], ["N", 0.6591, 0.1663, 0.0144], ["N", 0.8332, 0.5025, 0.0141], ["N", 0.9948, 0.8338, 0.0138], ["N", 0.9994, 0.3338, 0.0155], ["Ga", 0.1669, 0.6672, 0.0567], ["Ga", 0.3333, 0.0003, 0.0567], ["Ga", 0.1677, 0.1681, 0.0559], ["Ga", 0.3342, 0.4998, 0.0561], ["Ga", 0.5003, 0.8341, 0.0562], ["Ga", 0.5006, 0.3332, 0.0556], ["Ga", 0.6659, 0.6665, 0.0557], ["Ga", 0.8337, 0.9994, 0.0573], ["Ga", 0.6641, 0.1669, 0.0566], ["Ga", 0.8327, 0.5002, 0.0563], ["Ga", 0.9987, 0.833, 0.0563], ["Ga", 0.0012, 0.3339, 0.0572], ["N", 0.0, 0.5, 0.0704], ["N", 0.1667, 0.8333, 0.0704], ["N", 0.0, 0.0, 0.0704], ["N", 0.1667, 0.3333, 0.0704], ["N", 0.3333, 0.6667, 0.0704], ["N", 0.3333, 0.1667, 0.0704], ["N", 0.5, 0.5, 0.0704], ["N", 0.6667, 0.8333, 0.0704], ["N", 0.5, 0.0, 0.0704], ["N", 0.6667, 0.3333, 0.0704], ["N", 0.8333, 0.6667, 0.0704], ["N", 0.8333, 0.1667, 0.0704], ["Ga", 0.0, 0.5, 0.1129], ["Ga", 0.1667, 0.8333, 0.1129], ["Ga", 0.0, 0.0, 0.1129], ["Ga", 0.1667, 0.3333, 0.1129], ["Ga", 0.3333, 0.6667, 0.1129], ["Ga", 0.3333, 0.1667, 0.1129], ["Ga", 0.5, 0.5, 0.1129], ["Ga", 0.6667, 0.8333, 0.1129], ["Ga", 0.5, 0.0, 0.1129], ["Ga", 0.6667, 0.3333, 0.1129], ["Ga", 0.8333, 0.6667, 0.1129], ["Ga", 0.8333, 0.1667, 0.1129], ["N", 0.1667, 0.6667, 0.1268], ["N", 0.3333, 1.0, 0.1268], ["N", 0.1667, 0.1667, 0.1268], ["N", 0.3333, 0.5, 0.1268], ["N", 0.5, 0.8333, 0.1268], ["N", 0.5, 0.3333, 0.1268], ["N", 0.6667, 0.6667, 0.1268], ["N", 0.8333, 1.0, 0.1268], ["N", 0.6667, 0.1667, 0.1268], ["N", 0.8333, 0.5, 0.1268], ["N", 0.0, 0.8333, 0.1268], ["N", 1.0, 0.3333, 0.1268], ["Ga", 0.1667, 0.6667, 0.1694], ["Ga", 0.3333, 1.0, 0.1694], ["Ga", 0.1667, 0.1667, 0.1694], ["Ga", 0.3333, 0.5, 0.1694], ["Ga", 0.5, 0.8333, 0.1694], ["Ga", 0.5, 0.3333, 0.1694], ["Ga", 0.6667, 0.6667, 0.1694], ["Ga", 0.8333, 1.0, 0.1694], ["Ga", 0.6667, 0.1667, 0.1694], ["Ga", 0.8333, 0.5, 0.1694], ["Ga", 0.0, 0.8333, 0.1694], ["Ga", 1.0, 0.3333, 0.1694], ["N", 0.0, 0.5, 0.1833], ["N", 0.1667, 0.8333, 0.1833], ["N", 0.0, 0.0, 0.1833], ["N", 0.1667, 0.3333, 0.1833], ["N", 0.3333, 0.6667, 0.1833], ["N", 0.3333, 0.1667, 0.1833], ["N", 0.5, 0.5, 0.1833], ["N", 0.6667, 0.8333, 0.1833], ["N", 0.5, 0.0, 0.1833], ["N", 0.6667, 0.3333, 0.1833], ["N", 0.8333, 0.6667, 0.1833], ["N", 0.8333, 0.1667, 0.1833], ["Ga", 0.0, 0.5, 0.2258], ["Ga", 0.1667, 0.8333, 0.2258], ["Ga", 0.0, 0.0, 0.2258], ["Ga", 0.1667, 0.3333, 0.2258], ["Ga", 0.3333, 0.6667, 0.2258], ["Ga", 0.3333, 0.1667, 0.2258], ["Ga", 0.5, 0.5, 0.2258], ["Ga", 0.6667, 0.8333, 0.2258], ["Ga", 0.5, 0.0, 0.2258], ["Ga", 0.6667, 0.3333, 0.2258], ["Ga", 0.8333, 0.6667, 0.2258], ["Ga", 0.8333, 0.1667, 0.2258], ["N", 0.1667, 0.6667, 0.2398], ["N", 0.3333, 1.0, 0.2398], ["N", 0.1667, 0.1667, 0.2398], ["N", 0.3333, 0.5, 0.2398], ["N", 0.5, 0.8333, 0.2398], ["N", 0.5, 0.3333, 0.2398], ["N", 0.6667, 0.6667, 0.2398], ["N", 0.8333, 1.0, 0.2398], ["N", 0.6667, 0.1667, 0.2398], ["N", 0.8333, 0.5, 0.2398], ["N", 0.0, 0.8333, 0.2398], ["N", 1.0, 0.3333, 0.2398], ["H", 0.3333, 1.0, 0.2619], ["H", 0.1667, 0.1667, 0.2619], ["H", 0.3333, 0.5, 0.2619], ["H", 0.5, 0.8333, 0.2619], ["H", 0.6667, 0.6667, 0.2619], ["H", 0.6667, 0.1667, 0.2619], ["H", 0.8333, 0.5, 0.2619], ["H", 0.0, 0.8333, 0.2619], ["H", 1.0, 0.3333, 0.2619], ["O", 0.7424, 0.904, 0.7535], ["O", 0.2047, 0.0584, 0.907], ["Ta", 0.0911, 0.7335, 0.7147], ["O", 0.1913, 0.9272, 0.8521], ["Ta", 0.3368, 0.0355, 0.8193], ["O", 0.9998, 0.0672, 0.8645], ["O", 0.7261, 0.958, 0.8544], ["O", 0.149, 0.3485, 0.645], ["O", 0.6742, 0.3095, 0.8586], ["O", 0.7964, 0.4083, 0.7789], ["O", 0.6974, 0.8864, 0.9619], ["Ta", 0.5701, 0.8311, 0.7294], ["O", 0.9721, 0.4585, 0.9118], ["O", 0.6872, 0.0238, 0.7076], ["Ta", 0.1775, 0.0864, 0.8669], ["O", 0.6292, 0.4748, 0.6882], ["O", 0.743, 0.7726, 0.7049], ["O", 0.1769, 0.6352, 0.6944], ["O", 0.7002, 0.8178, 0.6473], ["Ta", 0.8837, 0.4694, 0.8737], ["O", 0.2145, 0.7425, 0.9202], ["O", 0.323, 0.4601, 0.6896], ["Ta", 0.6546, 0.6351, 0.8191], ["O", 0.7026, 0.2284, 0.908], ["O", 0.292, 0.8931, 0.706], ["O", 0.3726, 0.2705, 0.713], ["Ta", 0.694, 0.6764, 0.67], ["O", 0.5141, 0.3367, 0.911], ["O", 0.0686, 0.897, 0.7166], ["Ta", 0.1628, 0.401, 0.8641], ["O", 0.4784, 0.9692, 0.6496], ["La", 0.9692, 0.6563, 0.7918], ["Ta", 0.3013, 0.9739, 0.9389], ["Ta", 0.8988, 0.8933, 0.7373], ["O", 0.3994, 0.1695, 0.8573], ["O", 0.3145, 0.6533, 0.962], ["Ta", 0.1071, 0.1825, 0.7922], ["O", 0.7923, 0.3, 0.6974], ["Ta", 0.8536, 0.0272, 0.9421], ["O", 0.8445, 0.1403, 0.6514], ["Ta", 0.8405, 0.3089, 0.9364], ["O", 0.4719, 0.7855, 0.6925], ["Ta", 0.1614, 0.4702, 0.6738], ["O", 0.0475, 0.628, 0.867], ["O", 0.0051, 0.0374, 0.9611], ["La", 0.6103, 0.9439, 0.7991], ["O", 0.9546, 0.3258, 0.8646], ["O", 0.0413, 0.3386, 0.7006], ["O", 0.3244, 0.1398, 0.9593], ["O", 0.6759, 0.3418, 0.6466], ["Ta", 0.6566, 0.7991, 0.8853], ["La", 0.283, 0.3006, 0.9297], ["O", 0.8281, 0.6522, 0.6493], ["O", 0.4813, 0.6429, 0.7404], ["Ta", 0.8555, 0.1495, 0.6922], ["O", 0.4141, 0.9204, 0.829], ["O", 0.7124, 0.3568, 0.9582], ["O", 0.606, 0.4491, 0.8111], ["O", 0.7822, 0.5233, 0.8998], ["O", 0.8767, 0.7341, 0.7543], ["O", 0.9015, 0.0615, 0.8063], ["Ta", 0.8077, 0.4418, 0.6757], ["O", 0.9264, 0.201, 0.9206], ["O", 0.446, 0.9823, 0.9606], ["O", 0.4967, 0.7958, 0.8919], ["O", 0.232, 0.9397, 0.7871], ["O", 0.5044, 0.4647, 0.9587], ["Ta", 0.6979, 0.3311, 0.8115], ["O", 0.2986, 0.6466, 0.6482], ["O", 0.0041, 0.4838, 0.9624], ["O", 0.8618, 0.4896, 0.8312], ["O", 0.7599, 0.1864, 0.8208], ["La", 0.2766, 0.0632, 0.7434], ["O", 0.8157, 0.9225, 0.9078], ["O", 0.0961, 0.324, 0.773], ["O", 0.2825, 0.2498, 0.7707], ["La", 0.2916, 0.7802, 0.8707], ["O", 0.5162, 0.5379, 0.6487], ["Ta", 0.6693, 0.5289, 0.9326], ["O", 0.1102, 0.6845, 0.7506], ["O", 0.0392, 0.0297, 0.7627], ["O", 0.6311, 0.6536, 0.9141], ["O", 0.5092, 0.1676, 0.8006], ["O", 0.205, 0.1259, 0.8222], ["Ta", 0.4282, 0.3682, 0.6788], ["O", 0.1524, 0.8516, 0.9622], ["O", 0.0917, 0.2808, 0.829], ["O", 0.2176, 0.4849, 0.9043], ["Ta", 0.5343, 0.2113, 0.8878], ["O", 0.9121, 0.603, 0.7001], ["O", 0.6297, 0.6562, 0.8584], ["Ta", 0.8837, 0.1335, 0.8418], ["O", 0.9422, 0.0548, 0.7064], ["O", 0.1723, 0.3698, 0.9599], ["La", 0.2862, 0.4302, 0.7435], ["O", 0.4225, 0.0221, 0.9022], ["O", 0.4913, 0.8986, 0.7548], ["Ta", 0.3439, 0.8245, 0.6726], ["O", 0.8079, 0.1622, 0.9655], ["O", 0.1864, 0.8213, 0.6508], ["O", 0.2515, 0.2944, 0.8753], ["O", 0.8013, 0.644, 0.9596], ["O", 0.8408, 0.7437, 0.8136], ["O", 0.5632, 0.7157, 0.8015], ["Ta", 0.169, 0.5674, 0.9361], ["O", 0.3545, 0.2331, 0.6498], ["O", 0.2682, 0.5645, 0.8464], ["O", 0.9762, 0.4738, 0.6522]]}, "definitions": "The barrier for holes is the channel's valence edge less the insulator's, and that for electrons is the insulator's conduction edge less the channel's. By our own rule, the glass's valence edge passes over one filled level for every 20 anions, which in oxides usually puts it 0.2 to 0.7 eV under the highest, and with nitrogen can put it further. Its conduction edge passes over up to as many empty levels that are spread over fewer than ten atoms.", "run_times": ["r²SCAN and HSE06 on the channel's crystal (4 atoms): 11 s on 16 vCPUs (Intel Xeon).", "melt, quench and vibrations of the glass with PET-MAD, 6 runs (99 atoms): 1,501 to 2,446 s each on 4 vCPUs (AMD EPYC).", "r²SCAN relaxation of the glass in the DFT code, 6 runs (99 atoms): 170 to 598 s each on 16 vCPUs (AMD EPYC, Intel Xeon).", "levels of the glass in the DFT code, once with HSE06 and twice with dielectric-dependent PBE0, 6 runs (99 atoms): 294 to 474 s each on 16 vCPUs (AMD EPYC, Intel Xeon).", "melt and quench of the insulator on the channel with PET-MAD, 10 runs (276 atoms): 881 to 4,053 s each on 16 vCPUs (AMD EPYC, Intel Xeon).", "r²SCAN relaxation of the stack in the DFT code, 10 runs (366 atoms): 393 to 1,112 s each on 16 vCPUs (AMD EPYC, Intel Xeon)."]}